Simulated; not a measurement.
{"formula": "Ba3Bi2TeO9", "space_group": "P-3c1", "property": "lattice thermal conductivity", "of": {"temperature_K": 600}, "method": {"name": "the phonons' Boltzmann equation by relaxation times, with three-phonon and isotope scattering, and wave-like tunnelling between branches, on forces from r²SCAN", "program": "The DFT code and phono3py 4.13, with our own scripts for the force constants", "known_error": "In our tests near 300 K, some in PBEsol, crystals that were too anharmonic for this method or had imaginary modes came out at 0.3 to 4 times the measured value."}, "notes": ["An element's sites are numbered in the order in which the structure lists them.", "Wavevectors q are in the reciprocal axes of the conventional cell.", "The vibrations are calculated without spin–orbit coupling, which can shift them with such heavy atoms.", "The remaining notes are on the crystal's structure and ground state.", "With spin–orbit coupling a gap in r²SCAN is usually too narrow, so it needn't be nearer the real one than the gap without."], "caution": "Some of these results are doubtful; see the notes after them.", "structure": {"cell": {"a": 6.212, "c": 14.819}, "sites": [["Ba", "2a", 0, 0, 0.25], ["Ba", "4d", "1/3", "2/3", 0.081], ["Bi", "4d", "1/3", "2/3", 0.3324], ["Te", "2b", 0, 0, 0], ["O", "6f", 0.4459, 0, 0.25], ["O", "12g", 0.0759, 0.2857, 0.9248]], "relaxed_in": "r²SCAN", "starting_structure": "a measured one from the Crystallography Open Database"}, "values": {"conductivity_W_per_m_K": null}, "ground_state": {"method": "r²SCAN", "program": "dft", "energy_above_hull_meV_per_atom": 0, "magnetic_order": "none"}, "notes_on_the_results": {"notes": ["The conductivity isn't settled, since the fitted force constants give imaginary phonons, among them a long sound wave of 10i cm⁻¹ at q = (1/12, 1/12, 0) (in the Brillouin zone of P-3c1), with 44% of its kinetic energy on O (35% on O2), 30% on Ba (25% on Ba2) and 22% on Bi, which may be the fit's error or a real instability.", "With the imaginary modes simply left out, phono3py gives 0.76 W/(m K) at 600 K, as a mean over directions, with principal values from 0.64 to 0.83. That is by relaxation times and tunnelling, and without four-phonon scattering. It may be far off, and counts as no value. In our test in DFT, five real crystals with modes of up to 110i cm⁻¹ came out at 0.3 to 1.9 times their measured conductivities.", "Its harmonic spectrum, by frozen waves, leaves it unsettled whether any mode is imaginary. The lowest came out at 6i cm⁻¹ at q = (0, 0, 1/6).", "The remaining notes are on the crystal's structure and ground state.", "Without spin–orbit coupling, a wide gap in r²SCAN of an oxide of Bi is typically within about 10% of the measured edge of absorption."]}, "run_times": {"this_property": ["Drawing of randomly displaced supercells: 2 s on 4 vCPUs (Intel Xeon).", "r²SCAN single point, 52 runs: from 11 s (90 atoms, 2 k-points) to 68 s (150 atoms, 6 k-points) on 16 vCPUs (AMD EPYC), summing to 20 min.", "r²SCAN DFPT permittivity and Born charges with their ground state (30 atoms, 36 k-points, further k-points of its own for the field's response): 38 s on 16 vCPUs (AMD EPYC).", "phono3py, harmonic phonons, after a fit of force constants to given forces (30 atoms, 147 q-points): 79 s on 16 vCPUs (AMD EPYC).", "phono3py, phonon Boltzmann transport by relaxation times with three-phonon scattering, after a fit of force constants to given forces (30 atoms, 147 q-points): 2.2 min on 16 vCPUs (AMD EPYC).", "Together these used 6.4 vCPU-hours."]}}